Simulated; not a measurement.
{"formula": "CeNiSnH", "space_group": "Pnma", "property": "electric field gradients and quadrupole couplings", "method": {"name": "r²SCAN", "program": "our DFT code", "known_error": "In our tests on 74 crystals, none a known magnet or with a U, 83 quadrupole couplings lay typically 10% from the measured ones, but small ones can be far off, and in four salts with nearly degenerate d orbitals Fe's Mössbauer splittings were mostly 1.6 to 3 times too large."}, "notes": ["The gradients are for atoms at rest. Vzz is the tensor's principal value of largest size. A coupling is the size of eQVzz/h, for the isotope's tabulated quadrupole moment Q (Stone, IAEA, INDC(NDS)-0833, 2021).", "Spin–orbit coupling is left out, which can move the gradients at and beside Ce and Sn. In our tests it moved some heavy elements' by next to nothing, and Bi's in Bi₂Se₃ by over half.", "The gradient at Ni is less sure than the known error says. In our repeats of gradients over 0.3 × 10²¹ V/m² that passed our other checks, our DFT code's and VASP's sizes differed by over a quarter at 17 of 48 sites of Ni and 12 of 44 of Ir, against 4% of all others.", "The gradients are those of the magnetic state, whose order, uneven filling of the orbitals or slight distortion can give a site a gradient or an asymmetry that the structure's symmetry forbids. Where it makes a site's atoms differ, the largest is given. An NQR line leaves out the hyperfine field of that order, which would split it.", "Our tests had no ²H.", "The remaining notes are on the crystal's structure and ground state.", "A measured crystal that otherwise matches it is reported with a distortion to a lower symmetry, which the calculated one lacks.", "r²SCAN leaves the 4f electron of trivalent Ce at the Fermi level, which can make an insulator a metal. A partly filled 4f shell has several states in r²SCAN, and a calculation can end in one that is up to 0.1 eV per atom above the lowest.", "r²SCAN can give a metal moments that are too large, or that the real one lacks, and can choose the wrong order."], "caution": "Some of these results are doubtful; see the notes after them.", "structure": {"cell": {"a": 7.226, "b": 4.414, "c": 8.444}, "sites": [["Ce", "4c", 0.0111, 0.25, 0.192], ["Ni", "4c", 0.281, 0.25, 0.9013], ["Sn", "4c", 0.16, 0.25, 0.5687], ["H", "4c", 0.0639, 0.25, 0.9207]], "relaxed_in": "r²SCAN", "starting_structure": "a measured one, of the deuterated compound, from the Crystallography Open Database"}, "values": {"sites": {"Ce": {"Vzz_1e21_V_per_m2": null}, "Ni": {"Vzz_1e21_V_per_m2": -2.54, "asymmetry": 0.58, "isotope": "61Ni", "quadrupole_coupling_size_MHz": 9.95, "highest_NQR_line_MHz": 5.24}, "Sn": {"Vzz_1e21_V_per_m2": 13.1, "asymmetry": 0.41}, "H": {"Vzz_1e21_V_per_m2": 0.59, "asymmetry": 0.08, "Vzz_axis": "towards a neighbouring Ni", "isotope": "2H", "quadrupole_coupling_size_MHz": 0.041, "highest_NQR_line_MHz": 0.031}}}, "ground_state": {"method": "r²SCAN", "program": "our DFT code", "energy_above_hull_meV_per_atom": 2, "magnetic_order": "antiferromagnetic"}, "notes_on_the_results": {"notes": ["In 10²¹ V/m², Vzz comes out as −4.9 (asymmetry 0.88) at Ce. That isn't given as a value, since the f shell may be partly filled, and this calculation can't be relied on for which of its orbitals are filled.", "Among the atoms of H, Vzz lies along 2 different directions.", "At Ni and Sn, a coarser mesh of k-points may change the gradient by up to a quarter, or by 0.04 × 10²¹ V/m² where it is small.", "Where the asymmetry is near 1, Vzz's sign and axis say little.", "The remaining notes are on the crystal's structure and ground state.", "The crystal's relaxation began in space group Pna2_1 with 16 atoms in the primitive cell, and ended within 0.03 Å of the higher symmetry of space group Pnma."]}, "run_times": {"this_property": ["Our DFT code, r²SCAN single point with electric field gradients, 2 runs (16 atoms, spin-polarised): 6.2 min (320 k-points) and 8.8 min (720 k-points) on 16 vCPUs (AMD EPYC)."]}}